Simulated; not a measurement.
{"formula": "Pd6AgAu", "space_group": "P4/mmm", "property": "band gap", "method": {"name": "HSE06, without phonons or spin–orbit coupling", "program": "dft", "known_error": "In our tests HSE06 closed several narrow gaps, of up to 0.3 eV, and an optical one of 0.75 eV. A zero can also be false where the real crystal has a lower symmetry."}, "caution": "The crystal's structure or ground state is in some doubt; see the notes after the results.", "values": {"band_gap_eV": 0.0}, "structure": {"cell": {"a": 3.947, "c": 7.958}, "sites": [["Pd", "1a", 0, 0, 0], ["Pd", "1b", 0, 0, 0.5], ["Pd", "4i", 0, 0.5, 0.2492], ["Ag", "1c", 0.5, 0.5, 0], ["Au", "1d", 0.5, 0.5, 0.5]], "relaxed_in": "r²SCAN", "starting_structure": "a calculated one from the Alexandria database"}, "ground_state": {"method": "r²SCAN", "program": "dft", "energy_above_hull_meV_per_atom": 9, "band_gap_eV": 0.0, "band_gap_with_spin_orbit_eV": 0.0, "magnetic_order": "ferromagnetic", "kind_of_order_is_decided_in_this_method": false}, "notes_on_the_results": {"notes": ["Neither spin has a gap at the Fermi level in HSE06.", "The remaining notes are on the crystal's structure and ground state.", "The magnetic order is undecided, since the lowest states are too close to rank with confidence. DFT often gives a metal weak moments that the real one lacks, so this one's may not be real."]}, "run_times": {"this_property": ["HSE06 single point with band energies (8 atoms, 128 k-points, bands at 8 k-points, spin-polarised): 45 s on 16 vCPUs (AMD EPYC)."]}}